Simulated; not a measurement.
{"formula": "Na3Sr2EuBiSb2", "space_group": "Amm2", "property": "band gap", "method": {"name": "HSE06, without phonons or spin–orbit coupling", "program": "our DFT code", "known_error": "In our tests on three rock-salt chalcogenides of divalent europium, HSE06's gap was 1 to 1.5 eV narrower than the measured one, and we have no test on its other compounds."}, "notes": ["With divalent europium this gap depends on the code: VASP's is usually about 0.3 eV narrower than our DFT code's.", "Spin–orbit coupling, which is left out, may narrow or close this gap.", "In our tests on 266 insulators with bismuth, it took 0.45 eV off the gap in the median, and up to 1.7.", "HSE06 with spin–orbit coupling isn't set up here for magnets.", "The remaining notes are on the crystal's structure and ground state.", "r²SCAN can make the volume of a compound of divalent Eu 5% too small.", "r²SCAN puts europium's filled 4f states too high, so the real gap may be much wider than r²SCAN's.", "The ground state's two gaps alone don't show whether spin–orbit coupling has inverted the bands.", "r²SCAN+rVV10 can choose the wrong magnetic order, or give one to a crystal that really has none."], "caution": "The crystal's structure or ground state is in some doubt; see the notes after the results.", "structure": {"cell": {"a": 4.853, "b": 14.169, "c": 8.234}, "sites": [["Na", "2a", 0, 0, 0], ["Na", "4d", 0, 0.1221, 0.366], ["Sr", "4e", 0.5, 0.2112, 0.0313], ["Eu", "2b", 0.5, 0, 0.6628], ["Bi", "2b", 0.5, 0, 0.2476], ["Sb", "4d", 0, 0.1647, 0.7422]], "relaxed_in": "r²SCAN+rVV10", "starting_structure": "a calculated one from the Open Quantum Materials Database"}, "values": {"band_gap_eV": 1.15, "gap_type": "direct", "valence_top_at": "Γ", "conduction_bottom_at": "Γ", "least_direct_gap_eV": 1.15, "band_gap_with_spin_orbit_eV": null}, "ground_state": {"method": "r²SCAN+rVV10", "program": "our DFT code", "energy_above_hull_meV_per_atom": 2, "band_gap_eV": 0.28, "band_gap_with_spin_orbit_eV": 0.05, "magnetic_order": "ferromagnetic", "kind_of_order_is_decided_in_this_method": false}, "notes_on_the_results": {"notes": ["Both edges belong to the majority spin.", "The remaining notes are on the crystal's structure and ground state.", "The magnetic order is undecided, since the lowest states are too close to rank with confidence.", "The gap depends on the order: in r²SCAN+rVV10 and on the same k-points, another state, with opposed spins and no net moment, has a gap that is 0.11 eV wider."]}, "run_times": {"this_property": ["Our DFT code, HSE06 single point with band energies (9 atoms, 45 k-points, bands at 5 k-points, spin-polarised): 44 s on 16 vCPUs (AMD EPYC)."]}}